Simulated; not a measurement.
{"formula": "Mg3CdTe4", "space_group": "P-43m", "property": "point defect", "of": {"defect": "Mg vacancy"}, "method": {"name": "HSE06 supercell at one k-point, with the atoms relaxed from where r²SCAN+rVV10 left them after a search in PBEsol, and corrected for its size, with r²SCAN+rVV10's changes of energy in a larger supercell of 96 atoms", "program": "VASP 6.6.1, with our DFT code for the band gap and the permittivities, and pydefect 0.10.1 for the correction", "known_error": "This sort of defect wasn't checked systematically, but donors' levels deeper than 0.1 eV were 0.3 eV from measured ones on average, and anion vacancies' 0.5 eV; it binds localised holes less deeply than our study in r²SCAN, by up to 2 eV in the widest gaps; those tests had no larger supercell and no relaxation in the hybrid."}, "notes": ["Charges from +4 to −2 were calculated, in a supercell of 48 atoms whose images lie 11.2 Å apart. There, at one mean-value k-point, away from Γ, VASP relaxed 39 defect structures with PBEsol, and then, with r²SCAN+rVV10, the best at each charge that the defect held. A relaxation stops, often at its first step in the second functional, once it is predicted to gain under 4 meV more in the first or 8 meV in the second, and that gain is counted. One that runs out of steps may have up to 50 meV left. The size correction (after Kumagai and Oba) uses a static permittivity of 7.9.", "The remaining notes are on the crystal's structure and ground state.", "The gap in r²SCAN+rVV10 is typically 20 to 30% too narrow, by our tests.", "With spin–orbit coupling a gap in r²SCAN+rVV10 is usually too narrow, so it needn't be nearer the real one than the gap without."], "caution": "Some of these results are doubtful; see the notes after them.", "values": {"host_band_gap_eV": 2.75, "stable_charges": [2, 0, -2], "further_charges_may_be_stable": true, "transition_levels": [{"charges": "+2/0", "above_valence_band_eV": 0.63, "below_conduction_band_eV": 2.12}, {"charges": "0/-2", "above_valence_band_eV": 1.06, "below_conduction_band_eV": 1.7}]}, "structure": {"cell": {"a": 6.458}, "sites": [["Mg", "3c", 0, 0.5, 0.5], ["Cd", "1a", 0, 0, 0], ["Te", "4e", 0.253, 0.253, 0.253]], "relaxed_in": "r²SCAN+rVV10", "starting_structure": "an ordered model of a disordered alloy, made by putting other elements into a structure from the Materials Project or the Crystallography Open Database and relaxing it with the learned potential PET-OMat"}, "ground_state": {"method": "r²SCAN+rVV10", "program": "our DFT code", "energy_above_hull_meV_per_atom": 2, "magnetic_order": "none"}, "notes_on_the_results": {"notes": ["VASP then relaxed the perfect cell and eight of the defect's structures in HSE06, on the same lattice but without dispersion forces. The perfect cell's atoms hardly moved. The valence-band top is the perfect cell's highest level, moved by r²SCAN's step from its k-point to the true top, and the gap of 2.8 eV is HSE06's by our DFT code. These values leave out spin–orbit coupling, which narrows the ground state's gap by 0.26 eV.", "With r²SCAN+rVV10, VASP also relaxed the states that are stable or nearly so in a larger supercell, of 96 atoms whose images lie 15.8 Å apart, and corrected them likewise. That changed their energies by −0.13 eV at +3, −0.06 eV at +2, −0.02 eV at 0, +0.03 eV at −1 and −0.05 eV at −2. HSE06 wasn't run in that cell, and its energies at those charges are given the same changes.", "As the Fermi level rises through the gap, the defect's charge goes from +2 to 0, then −2. (+2/0) lies 0.63 eV above the valence-band top and 2.12 eV below the conduction-band bottom. It takes more than one electron at once (negative U), and there the charge +1 lies 0.24 eV higher. (0/−2) lies 1.06 eV above the valence-band top and 1.70 eV below the conduction-band bottom. It takes more than one electron at once, but there the charge −1 lies 0.06 eV higher, so near that a negative U isn't shown.", "Counting from the valence-band top, the study from r²SCAN+rVV10's energies, in the same gap, has (+2/−1) unsettled at 0.51 eV; (−1/−2) at 1.35 eV. That study's energy at a charge of −1 isn't plain r²SCAN's, whose self-interaction tends to spread a carrier. The trapped hole's energy is taken from its orbital, as calculated in the same structure without that carrier.", "At a charge of −2, its 4 nearest Te (at first 2.79 Å away) move about 0.2 Å inwards. At a charge of 0, its 4 nearest Te (at first 2.79 Å away) move by 0.2 to 0.6 Å inwards, and two Te have formed a bond of 2.79 Å. At a charge of +2, one Te atom nearby moves 3.5 Å, into the empty site, and then has 3 Te at 2.91 to 2.94 Å.", "At a charge of +4 it can rearrange, but the best such structure that was found misses being stable by 0.62 eV where it comes nearest: one Te atom nearby moves 2.8 Å, into the empty site, and then has 3 Te at 2.77 Å.", "The defect's own relaxation in HSE06 gained 0.04 eV at +4, 0.04 eV at +3, 0.03 eV at +2, 0.03 eV at +1, 0.02 eV at 0, 0.00 eV at −1 and 0.00 eV at −2. With self-interaction taken out, the study in r²SCAN traps a hole 1.35 eV from the valence-band top, at a charge of −1. Methods can differ by half an eV or more on such a carrier, even on one structure.", "The following capture's numbers are only for information, and aren't settled, since one of its two states isn't counted as stable. At a charge of 0 the defect can capture an electron from the conduction-band bottom, which frees 1.64 eV. The atoms then move, by 18.8 amu^½ Å in mass-weighted distance, and give 1.52 eV to phonons, so the emission peaks at 0.12 eV. Of that relaxation, 0.14 eV is the correction for the cell's size, mostly for the ions' polarisation beyond it. The motion and its forces are only those within the cell. By the forces that set off that motion, the phonons' mean energy is 14 meV, and so the Huang–Rhys factor is 110. That makes the band 0.34 eV wide at half its height in the cold, and 0.67 eV at 300 K. The two states' parabolas cross 0.00 eV up, which is the classical barrier to capture without light. Any error in HSE06's gap passes into these energies. This capture is at the level (0/−1), 1.11 eV above the valence-band top and 1.64 eV below the conduction-band bottom. That isn't among the levels above, since the state at a charge of −1 misses being stable by 0.06 eV where it comes nearest. In that state, with one unpaired electron and 72% of the atoms' spin on one Te, its 4 nearest Te (at first 2.79 Å away) move by up to 0.2 Å outwards and 0.3 Å inwards.", "At a charge of +1 and 0 at least one starting structure didn't settle, or rearranged the whole cell, and is left out. At a charge of 0 or above, the vacancy's holes can bond the anions around it in many ways. So further starting structures brought those anions together, or moved one towards the empty site. The most promising new structures, if any, were also relaxed in r²SCAN+rVV10, and count where it finds them clearly lower. A still lower one isn't ruled out.", "At a charge of +2 it has in effect become Te on Mg's site beside a vacancy of Te. No barrier to that change was calculated, so a plain vacancy may persist, with other levels. Only the nearest neighbours are listed, so longer bonds may be left out.", "HSE06 often makes so wide a gap too narrow, by a few tenths of an eV or, in the widest, by over 2 eV, so levels may lie further from one edge or both than is given, and one just inside the true gap may be missed."]}, "run_times": {"this_property": ["Our DFT code, r²SCAN single point, 2 runs (8 atoms): 12 s (32 k-points) and 12 s (128 k-points) on 4 vCPUs (Intel Xeon).", "Our DFT code, r²SCAN single point with band energies, 3 runs (8 atoms): from 7 s (5×5×5 k-mesh, bands at 4 k-points) to 13 s (32 k-points, bands at 19 k-points) on 4 vCPUs (Intel Xeon), summing to 28 s.", "Our DFT code, HSE06 single point (8 atoms, 32 k-points): 16 s on 16 vCPUs (AMD EPYC).", "Our DFT code, r²SCAN DFPT Γ-point phonons, permittivity and Born charges with their ground state (8 atoms, 54 k-points, further k-points of its own for the field's response): 99 s on 4 vCPUs (Intel Xeon 6975P-C).", "pydefect, finite-size charge corrections, 58 runs: 2 to 4 s each on 4 vCPUs, summing to 2.3 min.", "Its runs, timed or not, include those on the perfect crystal, and the semilocal search for the defect's structures."]}}